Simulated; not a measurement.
{"formula": "Cu2MgTiS4", "space_group": "I-42m", "property": "band gap under pressure", "method": {"name": "r²SCAN, from cells of slightly less and more volume with the shape and atoms relaxed, at 0 K", "program": "dft", "known_error": "In our tests of r²SCAN on nine mostly stiff crystals without moments, the gap's dE/d ln V was on average 1.0 eV from the measured one and its dE/dP 7 meV per GPa, though a soft crystal's error per GPa can be many times that."}, "notes": ["The remaining notes are on the crystal's structure and ground state.", "r²SCAN puts Cu's and Ag's filled d levels too high, so such a compound's gap is typically 0.6 to 1.1 eV too narrow, and can close."], "caution": "Some of these results are doubtful; see the notes after them.", "values": {"gap_slope_with_pressure_meV_per_GPa": 8.5, "gap_slope_with_log_volume_eV": -0.66, "least_direct_gap_slope_with_log_volume_eV": -0.66, "hydrostatic_bulk_modulus_GPa": 77.5}, "structure": {"cell": {"a": 5.466, "c": 10.481}, "sites": [["Cu", "4d", 0, 0.5, 0.25], ["Mg", "2a", 0, 0, 0], ["Ti", "2b", 0, 0, 0.5], ["S", "8i", 0.2373, 0.2373, 0.3694]], "relaxed_in": "r²SCAN", "starting_structure": "a calculated one from the Alexandria database"}, "ground_state": {"method": "r²SCAN", "program": "dft", "energy_above_hull_meV_per_atom": 45, "band_gap_eV": 1.0, "magnetic_order": "none"}, "notes_on_the_results": {"notes": ["With 2% less and more volume (steps of 0.02 in ln V), and the shape and atoms relaxed, the pressure changes by +1.62 and −1.48 GPa, which is a bulk modulus of 77.5 GPa. Each 1% of volume changes a by 0.30% and c by 0.41%.", "The r²SCAN gap changes by +14 meV when squeezed and by −13 meV when stretched, so dE/d ln V is −0.66 eV and dE/dP is 8.5 meV per GPa.", "The gap stays direct, so the least direct gap has nearly the same slope.", "A slope of under 1 eV in the volume is within the method's error, so even its sign is unsure."]}, "run_times": {"this_property": ["r²SCAN relaxation in a fixed cell, 5 runs (8 atoms, 245 k-points): from 27 s (1 step) to 49 s (2 steps) on 4 vCPUs (Intel Xeon), summing to 3.0 min.", "r²SCAN single point with band energies, 3 runs (8 atoms, 75 k-points, bands at 41 k-points): 14 to 23 s each on 4 vCPUs (Intel Xeon), summing to 58 s.", "Together these used 16 vCPU-minutes."]}}